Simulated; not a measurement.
{"material": "amorphous Zr₀.₇Al₀.₃O₁.₈₅ on GaN", "family": "amorphous insulators on GaN and silicon carbide", "design": {"channel": "GaN", "host": "Zr", "guest": "Al", "share": 0.3, "nitrogen": 0}, "what": "one periodic stack of amorphous Zr₀.₇Al₀.₃O₁.₈₅ and GaN(0001), with two interfaces", "formula": "Al12Ga120Zr28H18N120O83", "method": "Quenched from the melt with the learned potential PET-MAD, and partly relaxed in r²SCAN with the channel's inner planes held. The barriers use this stack's line-up, HSE06 edges for the channel, and dielectric-dependent PBE0 edges for the vibrating glass. The channel is two mirrored halves, whose backs are capped with hydrogen and face each other across a gap.", "check_against_measurements": {"summary": "Barriers for holes were compared with 18 photoemission values from three groups, mostly of simple oxides on GaN. A change of insulator within one group's values was 0.63 eV off, against 1.03 eV for predicting no change, but among the metal oxides alone it was hardly better than predicting no change. Barriers for electrons failed the same check (1.6 eV off, no better than no change), and oxynitrides, the interface's own dipole and the other properties are unchecked.", "properties": {"barrier for holes": {"bar": "missed, with an error in a change of 0.63 eV, where 0.5 was allowed and predicting no change gives 1.03", "least_change_taken_as_resolved": "0.65 eV"}}, "failed": {"barrier for electrons": "an error in a change of 1.63 eV, against a bar of 0.50 and 1.60 for predicting no change"}}, "caveats": ["The hybrid's gaps of these glasses can miss those of real films by about 2 eV either way. Silica's is 9.9 eV against a measured 8.9 (Afanas'ev and Stesmans, 2000), and MgO's barriers on GaN are 2.3 eV for holes and 0.1 for electrons, against a measured 1.2 and 2.8 (Supardan and colleagues, 2019)."], "caution": "Some of these results are doubtful; see the notes after them.", "against_photoemission": "This very pair wasn't compared. In the check's ZrO₂ on GaN, the insulator's conduction edge over the channel's valence edge is 0.32 eV below one group's measured value, and the barrier for holes is 0.75 eV above one group's measured value. This design may miss by another amount.", "quench_ps": 13.8, "barriers_ev": {"electrons": 1.313, "holes": 1.562}, "r2scan_gap_at_one_k_point_ev": 2.068, "largest_force_left_ev_angstrom": 0.053, "structure_from_learned_potential": {"lattice_angstrom": [[9.567, 5.524, 0.0], [-9.567, 5.524, 0.0], [0.0, 0.0, 45.636]], "sites_fractional": [["Ga", 0.0003, 0.5001, 0.6108], ["Ga", 0.1668, 0.8354, 0.6153], ["Ga", 0.9993, 0.0022, 0.6112], ["Ga", 0.1644, 0.3343, 0.6142], ["Ga", 0.3327, 0.6703, 0.6163], ["Ga", 0.3315, 0.1689, 0.6149], ["Ga", 0.499, 0.5031, 0.6158], ["Ga", 0.6641, 0.8341, 0.6181], ["Ga", 0.4991, 0.002, 0.6139], ["Ga", 0.673, 0.344, 0.6172], ["Ga", 0.8412, 0.6728, 0.6144], ["Ga", 0.8319, 0.1678, 0.613], ["N", 0.169, 0.6703, 0.6006], ["N", 0.3328, 0.0034, 0.6012], ["N", 0.1696, 0.1719, 0.5996], ["N", 0.3335, 0.5042, 0.6017], ["N", 0.4999, 0.8337, 0.6012], ["N", 0.5014, 0.3368, 0.6022], ["N", 0.6682, 0.6694, 0.6031], ["N", 0.8271, 0.9974, 0.6007], ["N", 0.6649, 0.173, 0.6014], ["N", 0.8331, 0.5036, 0.5998], ["N", 0.005, 0.8378, 0.5992], ["N", 0.9993, 0.3301, 0.5988], ["Ga", 0.1681, 0.668, 0.5578], ["Ga", 0.3328, 0.0004, 0.5582], ["Ga", 0.1679, 0.168, 0.5574], ["Ga", 0.3335, 0.5009, 0.5584], ["Ga", 0.5003, 0.8328, 0.5584], ["Ga", 0.5006, 0.3338, 0.5588], ["Ga", 0.667, 0.6675, 0.559], ["Ga", 0.8314, 0.9988, 0.5579], ["Ga", 0.6662, 0.1682, 0.5583], ["Ga", 0.8321, 0.4999, 0.5576], ["Ga", 0.001, 0.8334, 0.5573], ["Ga", 0.0002, 0.3322, 0.5569], ["N", 0.0, 0.5, 0.5439], ["N", 0.1667, 0.8333, 0.5439], ["N", 0.0, 0.0, 0.5439], ["N", 0.1667, 0.3333, 0.5439], ["N", 0.3333, 0.6667, 0.5439], ["N", 0.3333, 0.1667, 0.5439], ["N", 0.5, 0.5, 0.5439], ["N", 0.6667, 0.8333, 0.5439], ["N", 0.5, 0.0, 0.5439], ["N", 0.6667, 0.3333, 0.5439], ["N", 0.8333, 0.6667, 0.5439], ["N", 0.8333, 0.1667, 0.5439], ["Ga", 0.0, 0.5, 0.501], ["Ga", 0.1667, 0.8333, 0.501], ["Ga", 0.0, 0.0, 0.501], ["Ga", 0.1667, 0.3333, 0.501], ["Ga", 0.3333, 0.6667, 0.501], ["Ga", 0.3333, 0.1667, 0.501], ["Ga", 0.5, 0.5, 0.501], ["Ga", 0.6667, 0.8333, 0.501], ["Ga", 0.5, 0.0, 0.501], ["Ga", 0.6667, 0.3333, 0.501], ["Ga", 0.8333, 0.6667, 0.501], ["Ga", 0.8333, 0.1667, 0.501], ["N", 0.1667, 0.6667, 0.487], ["N", 0.3333, 1.0, 0.487], ["N", 0.1667, 0.1667, 0.487], ["N", 0.3333, 0.5, 0.487], ["N", 0.5, 0.8333, 0.487], ["N", 0.5, 0.3333, 0.487], ["N", 0.6667, 0.6667, 0.487], ["N", 0.8333, 1.0, 0.487], ["N", 0.6667, 0.1667, 0.487], ["N", 0.8333, 0.5, 0.487], ["N", 0.0, 0.8333, 0.487], ["N", 1.0, 0.3333, 0.487], ["Ga", 0.1667, 0.6667, 0.4441], ["Ga", 0.3333, 1.0, 0.4441], ["Ga", 0.1667, 0.1667, 0.4441], ["Ga", 0.3333, 0.5, 0.4441], ["Ga", 0.5, 0.8333, 0.4441], ["Ga", 0.5, 0.3333, 0.4441], ["Ga", 0.6667, 0.6667, 0.4441], ["Ga", 0.8333, 1.0, 0.4441], ["Ga", 0.6667, 0.1667, 0.4441], ["Ga", 0.8333, 0.5, 0.4441], ["Ga", 0.0, 0.8333, 0.4441], ["Ga", 1.0, 0.3333, 0.4441], ["N", 0.0, 0.5, 0.4301], ["N", 0.1667, 0.8333, 0.4301], ["N", 0.0, 0.0, 0.4301], ["N", 0.1667, 0.3333, 0.4301], ["N", 0.3333, 0.6667, 0.4301], ["N", 0.3333, 0.1667, 0.4301], ["N", 0.5, 0.5, 0.4301], ["N", 0.6667, 0.8333, 0.4301], ["N", 0.5, 0.0, 0.4301], ["N", 0.6667, 0.3333, 0.4301], ["N", 0.8333, 0.6667, 0.4301], ["N", 0.8333, 0.1667, 0.4301], ["Ga", 0.0, 0.5, 0.3872], ["Ga", 0.1667, 0.8333, 0.3872], ["Ga", 0.0, 0.0, 0.3872], ["Ga", 0.1667, 0.3333, 0.3872], ["Ga", 0.3333, 0.6667, 0.3872], ["Ga", 0.3333, 0.1667, 0.3872], ["Ga", 0.5, 0.5, 0.3872], ["Ga", 0.6667, 0.8333, 0.3872], ["Ga", 0.5, 0.0, 0.3872], ["Ga", 0.6667, 0.3333, 0.3872], ["Ga", 0.8333, 0.6667, 0.3872], ["Ga", 0.8333, 0.1667, 0.3872], ["N", 0.1667, 0.6667, 0.3731], ["N", 0.3333, 1.0, 0.3731], ["N", 0.1667, 0.1667, 0.3731], ["N", 0.3333, 0.5, 0.3731], ["N", 0.5, 0.8333, 0.3731], ["N", 0.5, 0.3333, 0.3731], ["N", 0.6667, 0.6667, 0.3731], ["N", 0.8333, 1.0, 0.3731], ["N", 0.6667, 0.1667, 0.3731], ["N", 0.8333, 0.5, 0.3731], ["N", 0.0, 0.8333, 0.3731], ["N", 1.0, 0.3333, 0.3731], ["H", 0.3333, 1.0, 0.3508], ["H", 0.1667, 0.1667, 0.3508], ["H", 0.3333, 0.5, 0.3508], ["H", 0.5, 0.8333, 0.3508], ["H", 0.6667, 0.6667, 0.3508], ["H", 0.6667, 0.1667, 0.3508], ["H", 0.8333, 0.5, 0.3508], ["H", 0.0, 0.8333, 0.3508], ["H", 1.0, 0.3333, 0.3508], ["Ga", 0.0013, 0.5009, 0.9982], ["Ga", 0.1646, 0.8362, 0.0007], ["Ga", 0.0021, 0.9998, 0.0006], ["Ga", 0.1683, 0.3299, 0.9983], ["Ga", 0.3388, 0.6663, 0.0001], ["Ga", 0.3388, 0.1651, 0.9993], ["Ga", 0.5018, 0.4988, 0.9999], ["Ga", 0.6688, 0.8327, 0.999], ["Ga", 0.4991, 0.9949, 0.998], ["Ga", 0.6768, 0.3334, 0.0034], ["Ga", 0.8336, 0.667, 0.0], ["Ga", 0.8371, 0.1647, 0.9972], ["N", 0.1693, 0.6673, 0.0125], ["N", 0.3348, 0.9985, 0.0138], ["N", 0.1722, 0.167, 0.0134], ["N", 0.3334, 0.4967, 0.0134], ["N", 0.5014, 0.8313, 0.0144], ["N", 0.5058, 0.3335, 0.0141], ["N", 0.6659, 0.665, 0.0139], ["N", 0.8355, 0.001, 0.0135], ["N", 0.669, 0.1607, 0.0133], ["N", 0.8405, 0.5045, 0.0148], ["N", 0.9989, 0.8334, 0.0151], ["N", 0.0029, 0.3341, 0.0125], ["Ga", 0.1669, 0.6665, 0.0561], ["Ga", 0.3341, 1.0, 0.0565], ["Ga", 0.1677, 0.167, 0.0564], ["Ga", 0.3331, 0.4994, 0.0564], ["Ga", 0.5004, 0.8333, 0.0565], ["Ga", 0.5004, 0.3334, 0.0568], ["Ga", 0.6665, 0.6668, 0.0565], ["Ga", 0.8333, 0.0003, 0.0563], ["Ga", 0.667, 0.1643, 0.0564], ["Ga", 0.8353, 0.5017, 0.0572], ["Ga", 0.9998, 0.8334, 0.0572], ["Ga", 0.0002, 0.3333, 0.0558], ["N", 0.0, 0.5, 0.0709], ["N", 0.1667, 0.8333, 0.0709], ["N", 0.0, 0.0, 0.0709], ["N", 0.1667, 0.3333, 0.0709], ["N", 0.3333, 0.6667, 0.0709], ["N", 0.3333, 0.1667, 0.0709], ["N", 0.5, 0.5, 0.0709], ["N", 0.6667, 0.8333, 0.0709], ["N", 0.5, 0.0, 0.0709], ["N", 0.6667, 0.3333, 0.0709], ["N", 0.8333, 0.6667, 0.0709], ["N", 0.8333, 0.1667, 0.0709], ["Ga", 0.0, 0.5, 0.1138], ["Ga", 0.1667, 0.8333, 0.1138], ["Ga", 0.0, 0.0, 0.1138], ["Ga", 0.1667, 0.3333, 0.1138], ["Ga", 0.3333, 0.6667, 0.1138], ["Ga", 0.3333, 0.1667, 0.1138], ["Ga", 0.5, 0.5, 0.1138], ["Ga", 0.6667, 0.8333, 0.1138], ["Ga", 0.5, 0.0, 0.1138], ["Ga", 0.6667, 0.3333, 0.1138], ["Ga", 0.8333, 0.6667, 0.1138], ["Ga", 0.8333, 0.1667, 0.1138], ["N", 0.1667, 0.6667, 0.1278], ["N", 0.3333, 1.0, 0.1278], ["N", 0.1667, 0.1667, 0.1278], ["N", 0.3333, 0.5, 0.1278], ["N", 0.5, 0.8333, 0.1278], ["N", 0.5, 0.3333, 0.1278], ["N", 0.6667, 0.6667, 0.1278], ["N", 0.8333, 1.0, 0.1278], ["N", 0.6667, 0.1667, 0.1278], ["N", 0.8333, 0.5, 0.1278], ["N", 0.0, 0.8333, 0.1278], ["N", 1.0, 0.3333, 0.1278], ["Ga", 0.1667, 0.6667, 0.1707], ["Ga", 0.3333, 1.0, 0.1707], ["Ga", 0.1667, 0.1667, 0.1707], ["Ga", 0.3333, 0.5, 0.1707], ["Ga", 0.5, 0.8333, 0.1707], ["Ga", 0.5, 0.3333, 0.1707], ["Ga", 0.6667, 0.6667, 0.1707], ["Ga", 0.8333, 1.0, 0.1707], ["Ga", 0.6667, 0.1667, 0.1707], ["Ga", 0.8333, 0.5, 0.1707], ["Ga", 0.0, 0.8333, 0.1707], ["Ga", 1.0, 0.3333, 0.1707], ["N", 0.0, 0.5, 0.1848], ["N", 0.1667, 0.8333, 0.1848], ["N", 0.0, 0.0, 0.1848], ["N", 0.1667, 0.3333, 0.1848], ["N", 0.3333, 0.6667, 0.1848], ["N", 0.3333, 0.1667, 0.1848], ["N", 0.5, 0.5, 0.1848], ["N", 0.6667, 0.8333, 0.1848], ["N", 0.5, 0.0, 0.1848], ["N", 0.6667, 0.3333, 0.1848], ["N", 0.8333, 0.6667, 0.1848], ["N", 0.8333, 0.1667, 0.1848], ["Ga", 0.0, 0.5, 0.2276], ["Ga", 0.1667, 0.8333, 0.2276], ["Ga", 0.0, 0.0, 0.2276], ["Ga", 0.1667, 0.3333, 0.2276], ["Ga", 0.3333, 0.6667, 0.2276], ["Ga", 0.3333, 0.1667, 0.2276], ["Ga", 0.5, 0.5, 0.2276], ["Ga", 0.6667, 0.8333, 0.2276], ["Ga", 0.5, 0.0, 0.2276], ["Ga", 0.6667, 0.3333, 0.2276], ["Ga", 0.8333, 0.6667, 0.2276], ["Ga", 0.8333, 0.1667, 0.2276], ["N", 0.1667, 0.6667, 0.2417], ["N", 0.3333, 1.0, 0.2417], ["N", 0.1667, 0.1667, 0.2417], ["N", 0.3333, 0.5, 0.2417], ["N", 0.5, 0.8333, 0.2417], ["N", 0.5, 0.3333, 0.2417], ["N", 0.6667, 0.6667, 0.2417], ["N", 0.8333, 1.0, 0.2417], ["N", 0.6667, 0.1667, 0.2417], ["N", 0.8333, 0.5, 0.2417], ["N", 0.0, 0.8333, 0.2417], ["N", 1.0, 0.3333, 0.2417], ["H", 0.3333, 1.0, 0.264], ["H", 0.1667, 0.1667, 0.264], ["H", 0.3333, 0.5, 0.264], ["H", 0.5, 0.8333, 0.264], ["H", 0.6667, 0.6667, 0.264], ["H", 0.6667, 0.1667, 0.264], ["H", 0.8333, 0.5, 0.264], ["H", 0.0, 0.8333, 0.264], ["H", 1.0, 0.3333, 0.264], ["O", 0.1621, 0.3384, 0.6553], ["O", 0.768, 0.9511, 0.7043], ["O", 0.646, 0.8313, 0.6595], ["Zr", 0.6593, 0.0302, 0.6816], ["O", 0.9162, 0.4463, 0.889], ["O", 0.4612, 0.1566, 0.8659], ["Zr", 0.6643, 0.7412, 0.6998], ["Zr", 0.474, 0.6886, 0.8356], ["O", 0.8097, 0.162, 0.6535], ["Zr", 0.9593, 0.3428, 0.6805], ["Zr", 0.0164, 0.7507, 0.686], ["O", 0.8336, 0.6849, 0.9603], ["Al", 0.6441, 0.2787, 0.8737], ["Al", 0.7431, 0.4553, 0.6989], ["O", 0.0022, 0.5087, 0.9563], ["O", 0.0527, 0.3543, 0.8328], ["O", 0.1797, 0.5298, 0.9146], ["Zr", 0.9581, 0.8262, 0.9338], ["Zr", 0.4357, 0.6121, 0.7652], ["Zr", 0.9401, 0.6376, 0.8726], ["O", 0.3351, 0.1905, 0.6567], ["O", 0.466, 0.6195, 0.7147], ["O", 0.357, 0.2367, 0.7574], ["Al", 0.1031, 0.9474, 0.7479], ["O", 0.8972, 0.0151, 0.7993], ["Zr", 0.2965, 0.1978, 0.8823], ["O", 0.4858, 0.9658, 0.9587], ["O", 0.2417, 0.6486, 0.7543], ["O", 0.8962, 0.7043, 0.6525], ["O", 0.7964, 0.6623, 0.8991], ["O", 0.6622, 0.3751, 0.658], ["Zr", 0.5369, 0.8572, 0.9321], ["O", 0.1435, 0.4769, 0.7035], ["Al", 0.0993, 0.5812, 0.7259], ["O", 0.2122, 0.3268, 0.8967], ["O", 0.2798, 0.3158, 0.7066], ["O", 0.119, 0.6389, 0.8593], ["O", 0.766, 0.6348, 0.7029], ["O", 0.078, 0.9448, 0.703], ["O", 0.6547, 0.9685, 0.8991], ["O", 0.5919, 0.716, 0.7976], ["O", 0.0652, 0.0925, 0.743], ["O", 0.3343, 0.6542, 0.9584], ["O", 0.8925, 0.9459, 0.9095], ["O", 0.2111, 0.3868, 0.7638], ["Zr", 0.1817, 0.6972, 0.9377], ["Zr", 0.7894, 0.6344, 0.7579], ["Al", 0.7734, 0.9323, 0.8822], ["O", 0.4769, 0.2225, 0.8086], ["O", 0.7685, 0.2422, 0.7052], ["O", 0.7116, 0.3488, 0.9632], ["Zr", 0.031, 0.9797, 0.8261], ["O", 0.9382, 0.5345, 0.7], ["Al", 0.3339, 0.8274, 0.6754], ["O", 0.2792, 0.9869, 0.7441], ["O", 0.1759, 0.3173, 0.9569], ["O", 0.6625, 0.2822, 0.9114], ["O", 0.4197, 0.8501, 0.8458], ["O", 0.5808, 0.207, 0.7574], ["O", 0.1934, 0.1335, 0.8453], ["O", 0.8698, 0.1887, 0.9566], ["Zr", 0.7815, 0.275, 0.7526], ["Zr", 0.3293, 0.4814, 0.9309], ["O", 0.4722, 0.3809, 0.9032], ["O", 0.7756, 0.5555, 0.798], ["Zr", 0.7099, 0.9144, 0.779], ["O", 0.5021, 0.6453, 0.912], ["O", 0.1997, 0.75, 0.7071], ["O", 0.4836, 0.4701, 0.9591], ["O", 0.5146, 0.8236, 0.758], ["Al", 0.3448, 0.0948, 0.7797], ["O", 0.4888, 0.9766, 0.6542], ["Zr", 0.3578, 0.8592, 0.7451], ["O", 0.984, 0.4644, 0.649], ["Zr", 0.0365, 0.1504, 0.9278], ["O", 0.7428, 0.4463, 0.74], ["O", 0.9521, 0.2501, 0.9034], ["O", 0.9888, 0.4605, 0.7533], ["Zr", 0.0925, 0.427, 0.8773], ["O", 0.1511, 0.0011, 0.7885], ["O", 0.6606, 0.8376, 0.9597], ["Al", 0.4904, 0.3376, 0.6702], ["O", 0.5484, 0.494, 0.7646], ["O", 0.3173, 0.5885, 0.864], ["O", 0.0543, 0.7365, 0.9082], ["O", 0.3203, 0.5849, 0.8024], ["O", 0.5011, 0.5109, 0.8418], ["Zr", 0.5014, 0.049, 0.8287], ["O", 0.1354, 0.8259, 0.9604], ["Zr", 0.5958, 0.4317, 0.8174], ["Zr", 0.3121, 0.496, 0.6828], ["O", 0.5492, 0.3533, 0.706], ["O", 0.3941, 0.9672, 0.7908], ["O", 0.1664, 0.0744, 0.9106], ["O", 0.4667, 0.9113, 0.7054], ["O", 0.4766, 0.4862, 0.6578], ["O", 0.7941, 0.0904, 0.7505], ["O", 0.3365, 0.8037, 0.9072], ["Zr", 0.6044, 0.5838, 0.8847], ["O", 0.3846, 0.1753, 0.9599], ["O", 0.8896, 0.2845, 0.7908], ["O", 0.9727, 0.797, 0.8441], ["O", 0.1897, 0.8313, 0.656], ["O", 0.7062, 0.2015, 0.8475], ["O", 0.6946, 0.4487, 0.8573], ["Zr", 0.1055, 0.4485, 0.7883], ["O", 0.0176, 0.0231, 0.6501], ["O", 0.7382, 0.7859, 0.7464], ["O", 0.3323, 0.6733, 0.6584], ["O", 0.0092, 0.0037, 0.9603], ["O", 0.6548, 0.7703, 0.8622], ["O", 0.9975, 0.1879, 0.6983], ["Al", 0.9085, 0.0728, 0.7266], ["Zr", 0.8539, 0.1653, 0.8283], ["Zr", 0.5412, 0.3289, 0.9424], ["O", 0.9886, 0.7635, 0.7476], ["Al", 0.2248, 0.2605, 0.7434], ["O", 0.8915, 0.0399, 0.854], ["Zr", 0.1379, 0.131, 0.6806], ["Al", 0.2929, 0.7353, 0.8719], ["O", 0.6551, 0.0154, 0.8094], ["Zr", 0.8554, 0.3348, 0.9317], ["Al", 0.5361, 0.3376, 0.7451]]}, "structure_after_r2scan": {"lattice_angstrom": [[9.567, 5.524, 0.0], [-9.567, 5.524, 0.0], [0.0, 0.0, 45.636]], "sites_fractional": [["Ga", 0.9986, 0.4986, 0.6115], ["Ga", 0.165, 0.8338, 0.6155], ["Ga", 0.9974, 0.0002, 0.6115], ["Ga", 0.1621, 0.3323, 0.6145], ["Ga", 0.3311, 0.6688, 0.6166], ["Ga", 0.3296, 0.1672, 0.6151], ["Ga", 0.4972, 0.5016, 0.6161], ["Ga", 0.662, 0.8323, 0.6182], ["Ga", 0.4969, 0.0001, 0.6141], ["Ga", 0.6711, 0.3424, 0.6174], ["Ga", 0.8391, 0.6709, 0.6147], ["Ga", 0.8298, 0.1659, 0.6132], ["N", 0.1674, 0.6687, 0.6008], ["N", 0.331, 0.0019, 0.6013], ["N", 0.1677, 0.1703, 0.5998], ["N", 0.3316, 0.5024, 0.602], ["N", 0.4982, 0.8323, 0.6013], ["N", 0.4997, 0.3356, 0.6023], ["N", 0.6663, 0.6677, 0.6032], ["N", 0.8256, 0.996, 0.6008], ["N", 0.663, 0.1714, 0.6016], ["N", 0.8316, 0.502, 0.6001], ["N", 0.0032, 0.8359, 0.5994], ["N", 0.9974, 0.3287, 0.5991], ["Ga", 0.1678, 0.6677, 0.558], ["Ga", 0.3327, 0.0002, 0.5582], ["Ga", 0.1676, 0.1678, 0.5575], ["Ga", 0.3332, 0.5007, 0.5585], ["Ga", 0.5001, 0.8327, 0.5585], ["Ga", 0.5004, 0.3337, 0.5588], ["Ga", 0.6667, 0.6674, 0.559], ["Ga", 0.8312, 0.9987, 0.558], ["Ga", 0.6659, 0.168, 0.5584], ["Ga", 0.8321, 0.4999, 0.5577], ["Ga", 0.0009, 0.8332, 0.5574], ["Ga", 0.0, 0.3322, 0.5571], ["N", 0.0, 0.5, 0.5439], ["N", 0.1667, 0.8333, 0.5439], ["N", 0.0, 0.0, 0.5439], ["N", 0.1667, 0.3333, 0.5439], ["N", 0.3333, 0.6667, 0.5439], ["N", 0.3333, 0.1667, 0.5439], ["N", 0.5, 0.5, 0.5439], ["N", 0.6667, 0.8333, 0.5439], ["N", 0.5, 0.0, 0.5439], ["N", 0.6667, 0.3333, 0.5439], ["N", 0.8333, 0.6667, 0.5439], ["N", 0.8333, 0.1667, 0.5439], ["Ga", 0.0, 0.5, 0.501], ["Ga", 0.1667, 0.8333, 0.501], ["Ga", 0.0, 0.0, 0.501], ["Ga", 0.1667, 0.3333, 0.501], ["Ga", 0.3333, 0.6667, 0.501], ["Ga", 0.3333, 0.1667, 0.501], ["Ga", 0.5, 0.5, 0.501], ["Ga", 0.6667, 0.8333, 0.501], ["Ga", 0.5, 0.0, 0.501], ["Ga", 0.6667, 0.3333, 0.501], ["Ga", 0.8333, 0.6667, 0.501], ["Ga", 0.8333, 0.1667, 0.501], ["N", 0.1667, 0.6667, 0.487], ["N", 0.3333, 1.0, 0.487], ["N", 0.1667, 0.1667, 0.487], ["N", 0.3333, 0.5, 0.487], ["N", 0.5, 0.8333, 0.487], ["N", 0.5, 0.3333, 0.487], ["N", 0.6667, 0.6667, 0.487], ["N", 0.8333, 1.0, 0.487], ["N", 0.6667, 0.1667, 0.487], ["N", 0.8333, 0.5, 0.487], ["N", 0.0, 0.8333, 0.487], ["N", 1.0, 0.3333, 0.487], ["Ga", 0.1667, 0.6667, 0.4441], ["Ga", 0.3333, 1.0, 0.4441], ["Ga", 0.1667, 0.1667, 0.4441], ["Ga", 0.3333, 0.5, 0.4441], ["Ga", 0.5, 0.8333, 0.4441], ["Ga", 0.5, 0.3333, 0.4441], ["Ga", 0.6667, 0.6667, 0.4441], ["Ga", 0.8333, 1.0, 0.4441], ["Ga", 0.6667, 0.1667, 0.4441], ["Ga", 0.8333, 0.5, 0.4441], ["Ga", 0.0, 0.8333, 0.4441], ["Ga", 1.0, 0.3333, 0.4441], ["N", 0.0, 0.5, 0.4301], ["N", 0.1667, 0.8333, 0.4301], ["N", 0.0, 0.0, 0.4301], ["N", 0.1667, 0.3333, 0.4301], ["N", 0.3333, 0.6667, 0.4301], ["N", 0.3333, 0.1667, 0.4301], ["N", 0.5, 0.5, 0.4301], ["N", 0.6667, 0.8333, 0.4301], ["N", 0.5, 0.0, 0.4301], ["N", 0.6667, 0.3333, 0.4301], ["N", 0.8333, 0.6667, 0.4301], ["N", 0.8333, 0.1667, 0.4301], ["Ga", 0.0, 0.5, 0.3872], ["Ga", 0.1667, 0.8333, 0.3872], ["Ga", 0.0, 0.0, 0.3872], ["Ga", 0.1667, 0.3333, 0.3872], ["Ga", 0.3333, 0.6667, 0.3872], ["Ga", 0.3333, 0.1667, 0.3872], ["Ga", 0.5, 0.5, 0.3872], ["Ga", 0.6667, 0.8333, 0.3872], ["Ga", 0.5, 0.0, 0.3872], ["Ga", 0.6667, 0.3333, 0.3872], ["Ga", 0.8333, 0.6667, 0.3872], ["Ga", 0.8333, 0.1667, 0.3872], ["N", 0.1667, 0.6667, 0.3731], ["N", 0.3333, 1.0, 0.3731], ["N", 0.1667, 0.1667, 0.3731], ["N", 0.3333, 0.5, 0.3731], ["N", 0.5, 0.8333, 0.3731], ["N", 0.5, 0.3333, 0.3731], ["N", 0.6667, 0.6667, 0.3731], ["N", 0.8333, 1.0, 0.3731], ["N", 0.6667, 0.1667, 0.3731], ["N", 0.8333, 0.5, 0.3731], ["N", 0.0, 0.8333, 0.3731], ["N", 1.0, 0.3333, 0.3731], ["H", 0.3333, 1.0, 0.3508], ["H", 0.1667, 0.1667, 0.3508], ["H", 0.3333, 0.5, 0.3508], ["H", 0.5, 0.8333, 0.3508], ["H", 0.6667, 0.6667, 0.3508], ["H", 0.6667, 0.1667, 0.3508], ["H", 0.8333, 0.5, 0.3508], ["H", 0.0, 0.8333, 0.3508], ["H", 1.0, 0.3333, 0.3508], ["Ga", 0.9999, 0.4998, 0.9987], ["Ga", 0.164, 0.8356, 0.0009], ["Ga", 0.0012, 0.9995, 0.0007], ["Ga", 0.1672, 0.3295, 0.9987], ["Ga", 0.3374, 0.6661, 0.0002], ["Ga", 0.3375, 0.1642, 0.9997], ["Ga", 0.5008, 0.4985, 0.0001], ["Ga", 0.6673, 0.8322, 0.9991], ["Ga", 0.4991, 0.9955, 0.9984], ["Ga", 0.6755, 0.3336, 0.0035], ["Ga", 0.8331, 0.6674, 0.0003], ["Ga", 0.8361, 0.1648, 0.9977], ["N", 0.1681, 0.6665, 0.0128], ["N", 0.3344, 0.9979, 0.014], ["N", 0.1712, 0.1666, 0.0135], ["N", 0.3326, 0.4967, 0.0134], ["N", 0.5005, 0.8311, 0.0144], ["N", 0.5047, 0.3331, 0.0143], ["N", 0.6652, 0.6647, 0.014], ["N", 0.8345, 0.0004, 0.0136], ["N", 0.6687, 0.1615, 0.0135], ["N", 0.8396, 0.5044, 0.0149], ["N", 0.9987, 0.8337, 0.0152], ["N", 0.0022, 0.3337, 0.0128], ["Ga", 0.1668, 0.6664, 0.0562], ["Ga", 0.334, 0.9998, 0.0566], ["Ga", 0.1675, 0.1669, 0.0565], ["Ga", 0.333, 0.4994, 0.0565], ["Ga", 0.5003, 0.8333, 0.0566], ["Ga", 0.5002, 0.3335, 0.0569], ["Ga", 0.6664, 0.6668, 0.0566], ["Ga", 0.8331, 0.0002, 0.0563], ["Ga", 0.6669, 0.1645, 0.0565], ["Ga", 0.8351, 0.5017, 0.0572], ["Ga", 0.9997, 0.8335, 0.0573], ["Ga", 0.0002, 0.3333, 0.056], ["N", 0.0, 0.5, 0.0709], ["N", 0.1667, 0.8333, 0.0709], ["N", 0.0, 0.0, 0.0709], ["N", 0.1667, 0.3333, 0.0709], ["N", 0.3333, 0.6667, 0.0709], ["N", 0.3333, 0.1667, 0.0709], ["N", 0.5, 0.5, 0.0709], ["N", 0.6667, 0.8333, 0.0709], ["N", 0.5, 0.0, 0.0709], ["N", 0.6667, 0.3333, 0.0709], ["N", 0.8333, 0.6667, 0.0709], ["N", 0.8333, 0.1667, 0.0709], ["Ga", 0.0, 0.5, 0.1138], ["Ga", 0.1667, 0.8333, 0.1138], ["Ga", 0.0, 0.0, 0.1138], ["Ga", 0.1667, 0.3333, 0.1138], ["Ga", 0.3333, 0.6667, 0.1138], ["Ga", 0.3333, 0.1667, 0.1138], ["Ga", 0.5, 0.5, 0.1138], ["Ga", 0.6667, 0.8333, 0.1138], ["Ga", 0.5, 0.0, 0.1138], ["Ga", 0.6667, 0.3333, 0.1138], ["Ga", 0.8333, 0.6667, 0.1138], ["Ga", 0.8333, 0.1667, 0.1138], ["N", 0.1667, 0.6667, 0.1278], ["N", 0.3333, 1.0, 0.1278], ["N", 0.1667, 0.1667, 0.1278], ["N", 0.3333, 0.5, 0.1278], ["N", 0.5, 0.8333, 0.1278], ["N", 0.5, 0.3333, 0.1278], ["N", 0.6667, 0.6667, 0.1278], ["N", 0.8333, 1.0, 0.1278], ["N", 0.6667, 0.1667, 0.1278], ["N", 0.8333, 0.5, 0.1278], ["N", 0.0, 0.8333, 0.1278], ["N", 1.0, 0.3333, 0.1278], ["Ga", 0.1667, 0.6667, 0.1707], ["Ga", 0.3333, 1.0, 0.1707], ["Ga", 0.1667, 0.1667, 0.1707], ["Ga", 0.3333, 0.5, 0.1707], ["Ga", 0.5, 0.8333, 0.1707], ["Ga", 0.5, 0.3333, 0.1707], ["Ga", 0.6667, 0.6667, 0.1707], ["Ga", 0.8333, 1.0, 0.1707], ["Ga", 0.6667, 0.1667, 0.1707], ["Ga", 0.8333, 0.5, 0.1707], ["Ga", 0.0, 0.8333, 0.1707], ["Ga", 1.0, 0.3333, 0.1707], ["N", 0.0, 0.5, 0.1848], ["N", 0.1667, 0.8333, 0.1848], ["N", 0.0, 0.0, 0.1848], ["N", 0.1667, 0.3333, 0.1848], ["N", 0.3333, 0.6667, 0.1848], ["N", 0.3333, 0.1667, 0.1848], ["N", 0.5, 0.5, 0.1848], ["N", 0.6667, 0.8333, 0.1848], ["N", 0.5, 0.0, 0.1848], ["N", 0.6667, 0.3333, 0.1848], ["N", 0.8333, 0.6667, 0.1848], ["N", 0.8333, 0.1667, 0.1848], ["Ga", 0.0, 0.5, 0.2276], ["Ga", 0.1667, 0.8333, 0.2276], ["Ga", 0.0, 0.0, 0.2276], ["Ga", 0.1667, 0.3333, 0.2276], ["Ga", 0.3333, 0.6667, 0.2276], ["Ga", 0.3333, 0.1667, 0.2276], ["Ga", 0.5, 0.5, 0.2276], ["Ga", 0.6667, 0.8333, 0.2276], ["Ga", 0.5, 0.0, 0.2276], ["Ga", 0.6667, 0.3333, 0.2276], ["Ga", 0.8333, 0.6667, 0.2276], ["Ga", 0.8333, 0.1667, 0.2276], ["N", 0.1667, 0.6667, 0.2417], ["N", 0.3333, 1.0, 0.2417], ["N", 0.1667, 0.1667, 0.2417], ["N", 0.3333, 0.5, 0.2417], ["N", 0.5, 0.8333, 0.2417], ["N", 0.5, 0.3333, 0.2417], ["N", 0.6667, 0.6667, 0.2417], ["N", 0.8333, 1.0, 0.2417], ["N", 0.6667, 0.1667, 0.2417], ["N", 0.8333, 0.5, 0.2417], ["N", 0.0, 0.8333, 0.2417], ["N", 1.0, 0.3333, 0.2417], ["H", 0.3333, 1.0, 0.264], ["H", 0.1667, 0.1667, 0.264], ["H", 0.3333, 0.5, 0.264], ["H", 0.5, 0.8333, 0.264], ["H", 0.6667, 0.6667, 0.264], ["H", 0.6667, 0.1667, 0.264], ["H", 0.8333, 0.5, 0.264], ["H", 0.0, 0.8333, 0.264], ["H", 1.0, 0.3333, 0.264], ["O", 0.1556, 0.332, 0.6555], ["O", 0.7616, 0.9453, 0.7045], ["O", 0.6403, 0.8287, 0.6595], ["Zr", 0.6536, 0.0234, 0.6814], ["O", 0.9098, 0.4423, 0.8898], ["O", 0.453, 0.1499, 0.8662], ["Zr", 0.657, 0.7345, 0.6999], ["Zr", 0.4668, 0.6837, 0.8355], ["O", 0.8066, 0.1571, 0.6535], ["Zr", 0.9537, 0.3359, 0.6804], ["Zr", 0.0127, 0.7467, 0.6858], ["O", 0.8338, 0.6854, 0.9607], ["Al", 0.6356, 0.2718, 0.8738], ["Al", 0.7374, 0.4512, 0.6993], ["O", 0.9975, 0.5038, 0.9569], ["O", 0.0437, 0.35, 0.8331], ["O", 0.174, 0.5247, 0.9148], ["Zr", 0.9545, 0.8257, 0.9337], ["Zr", 0.4293, 0.6037, 0.7653], ["Zr", 0.9334, 0.6313, 0.8732], ["O", 0.3311, 0.1873, 0.6568], ["O", 0.4573, 0.6135, 0.7147], ["O", 0.3504, 0.2299, 0.7575], ["Al", 0.0956, 0.942, 0.7487], ["O", 0.8869, 0.0025, 0.7995], ["Zr", 0.2895, 0.1932, 0.8822], ["O", 0.4904, 0.97, 0.959], ["O", 0.2285, 0.6431, 0.7552], ["O", 0.8882, 0.6991, 0.6531], ["O", 0.7899, 0.6576, 0.8992], ["O", 0.6581, 0.3715, 0.6584], ["Zr", 0.5312, 0.8543, 0.9326], ["O", 0.1373, 0.4707, 0.7037], ["Al", 0.0917, 0.5743, 0.7259], ["O", 0.2054, 0.3222, 0.8971], ["O", 0.2737, 0.3104, 0.7067], ["O", 0.1137, 0.6336, 0.8606], ["O", 0.7574, 0.628, 0.7038], ["O", 0.0699, 0.9387, 0.7037], ["O", 0.6485, 0.9643, 0.8994], ["O", 0.5855, 0.7082, 0.7978], ["O", 0.0589, 0.088, 0.7439], ["O", 0.33, 0.6533, 0.9587], ["O", 0.8868, 0.9445, 0.9097], ["O", 0.2095, 0.3843, 0.7637], ["Zr", 0.1736, 0.6912, 0.9378], ["Zr", 0.7792, 0.6267, 0.7579], ["Al", 0.7665, 0.9282, 0.8823], ["O", 0.4681, 0.2161, 0.8089], ["O", 0.7641, 0.2352, 0.7051], ["O", 0.7054, 0.3479, 0.9633], ["Zr", 0.0234, 0.9729, 0.8262], ["O", 0.9322, 0.5314, 0.7007], ["Al", 0.3295, 0.8232, 0.6756], ["O", 0.2707, 0.9797, 0.7444], ["O", 0.1719, 0.3162, 0.9573], ["O", 0.6553, 0.277, 0.9115], ["O", 0.4127, 0.8448, 0.8463], ["O", 0.5741, 0.1992, 0.7576], ["O", 0.1822, 0.1285, 0.8458], ["O", 0.8664, 0.1879, 0.9571], ["Zr", 0.7752, 0.2668, 0.7525], ["Zr", 0.3242, 0.4777, 0.931], ["O", 0.4639, 0.3769, 0.9035], ["O", 0.7652, 0.5506, 0.7982], ["Zr", 0.7007, 0.9072, 0.7792], ["O", 0.4975, 0.6407, 0.9125], ["O", 0.1937, 0.7443, 0.7072], ["O", 0.4788, 0.4665, 0.9595], ["O", 0.503, 0.8146, 0.759], ["Al", 0.3377, 0.0882, 0.7799], ["O", 0.4832, 0.9733, 0.6544], ["Zr", 0.3496, 0.8522, 0.7454], ["O", 0.9812, 0.4626, 0.6497], ["Zr", 0.0317, 0.1489, 0.928], ["O", 0.7358, 0.4386, 0.7404], ["O", 0.946, 0.2468, 0.9036], ["O", 0.9814, 0.4508, 0.7529], ["Zr", 0.0871, 0.4228, 0.8775], ["O", 0.1455, 0.9967, 0.7891], ["O", 0.6551, 0.8326, 0.9598], ["Al", 0.4863, 0.3341, 0.6703], ["O", 0.5393, 0.4856, 0.7645], ["O", 0.3128, 0.5844, 0.8644], ["O", 0.0473, 0.7316, 0.9088], ["O", 0.3136, 0.5782, 0.8025], ["O", 0.4934, 0.5059, 0.8423], ["Zr", 0.4935, 0.0425, 0.8289], ["O", 0.1342, 0.8229, 0.9608], ["Zr", 0.5862, 0.4257, 0.8177], ["Zr", 0.3059, 0.4907, 0.683], ["O", 0.5431, 0.3469, 0.7062], ["O", 0.3858, 0.96, 0.7911], ["O", 0.161, 0.0705, 0.9107], ["O", 0.4613, 0.9048, 0.7056], ["O", 0.4729, 0.4832, 0.6582], ["O", 0.7887, 0.0831, 0.7508], ["O", 0.3303, 0.7986, 0.9078], ["Zr", 0.5982, 0.5797, 0.8848], ["O", 0.3786, 0.1722, 0.9603], ["O", 0.8827, 0.2783, 0.7908], ["O", 0.9671, 0.7922, 0.8449], ["O", 0.1857, 0.8287, 0.6562], ["O", 0.6983, 0.1954, 0.8477], ["O", 0.6849, 0.4408, 0.8574], ["Zr", 0.0997, 0.4443, 0.7881], ["O", 0.0142, 0.0157, 0.6505], ["O", 0.7221, 0.7746, 0.7462], ["O", 0.3275, 0.669, 0.6587], ["O", 0.0056, 0.0025, 0.9604], ["O", 0.6481, 0.7657, 0.8626], ["O", 0.9932, 0.182, 0.6987], ["Al", 0.9027, 0.0664, 0.7267], ["Zr", 0.8457, 0.1604, 0.8284], ["Zr", 0.5342, 0.324, 0.9424], ["O", 0.9784, 0.7596, 0.7494], ["Al", 0.2192, 0.2556, 0.7435], ["O", 0.8833, 0.0358, 0.8541], ["Zr", 0.1337, 0.1257, 0.6807], ["Al", 0.288, 0.7308, 0.8725], ["O", 0.6471, 0.0076, 0.8099], ["Zr", 0.8489, 0.3312, 0.9319], ["Al", 0.5296, 0.3294, 0.7452]]}, "definitions": "The barrier for holes is the channel's valence edge less the insulator's, and that for electrons is the insulator's conduction edge less the channel's. By our own rule, the glass's valence edge passes over one filled level for every 20 anions, which in oxides usually puts it 0.2 to 0.7 eV under the highest, and with nitrogen can put it further. Its conduction edge passes over up to as many empty levels that are spread over fewer than ten atoms.", "notes_on_the_results": {"known_limit": "Against 12 measured cases on GaN and SiC, ten of this method's conduction edges were within about 0.8 eV, as often high as low. MgO's was about 3 eV too low, and that of an oxide of Al and Ti 1.5 eV too high. So a change in the barrier for electrons between insulators was no better than predicting none. "}, "run_times": ["r²SCAN and HSE06 on the channel's crystal (4 atoms): 11 s on 16 vCPUs (Intel Xeon).", "melt, quench and vibrations of the glass with PET-MAD, 6 runs (114 atoms): 1,701 to 1,749 s each on 4 vCPUs (AMD EPYC).", "r²SCAN relaxation of the glass in the DFT code, 6 runs (114 atoms): 88 to 669 s each on 16 vCPUs (AMD EPYC).", "levels of the glass in the DFT code, once with HSE06 and twice with dielectric-dependent PBE0, 6 runs (114 atoms): 209 to 320 s each on 16 vCPUs (AMD EPYC).", "melt and quench of the insulator on the channel with PET-MAD, 10 runs (291 atoms): 603 to 2,010 s each on 16 vCPUs (AMD EPYC, Intel Xeon).", "r²SCAN relaxation of the stack in the DFT code, 10 runs (381 atoms): 273 to 712 s each on 16 vCPUs (AMD EPYC)."]}